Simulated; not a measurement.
{"formula": "PbBi2Te4", "space_group": "R-3m", "property": "surface energy and band edges", "of": {"face": "(0 0 0 1)", "termination": "Te, with Bi at 1.68 Å beneath it as cut"}, "method": {"name": "r²SCAN+rVV10 on a slab, with HSE06 for the band edges that are marked so", "program": "dft", "known_error": "In our tests on ten faces, ionisation energies were on average 0.4 eV off in HSE06 and 0.8 in r²SCAN, and up to 1.1 and 1.7 too low (MgO), and seven faces' affinities 0.3 and 0.4 eV off on average, and up to 0.9 and 1.2; the surface energy is untested."}, "notes": ["Layers, chains or molecules can stay where the learned potential left them, with forces under the limit, so the outer atoms' moves are unsure.", "The cut breaks no bond between nearest neighbours.", "The slab is bare and stoichiometric. A learned potential (PET-OMat) chose its cut and starting positions, from which r²SCAN+rVV10 relaxed it, with its middle held. A reconstruction may have been missed.", "The remaining notes are on the crystal's structure and ground state.", "The ground state's two gaps alone don't show whether spin–orbit coupling has inverted the bands.", "Without spin–orbit coupling, the gap in r²SCAN+rVV10 of a compound of Pb, Bi or Po can be far wider than the real one, as it is in PbTe and Bi₂Te₃.", "With spin–orbit coupling a gap in r²SCAN+rVV10 is usually too narrow, unless the bands are inverted, so it needn't be nearer the real one than the gap without."], "caution": "Some of these results are doubtful; see the notes after them.", "values": {"surface_energy_J_per_m2": 0.15, "cleavage_energy_meV_per_A2": 19.3, "ionisation_energy_eV": 5.13, "electron_affinity_eV": 4.35, "ionisation_energy_hse06_eV": 5.24, "electron_affinity_hse06_eV": 4.3, "gap_at_face_eV": 0.78, "tensile_surface_stress_averaged_over_directions_N_per_m": 0.1, "outer_atoms_move_out_from_slab_middle_A": {"Te": -0.02}}, "structure": {"cell": {"a": 4.445, "c": 42.489}, "sites": [["Pb", "3a", 0, 0, 0], ["Bi", "6c", 0, 0, 0.4267], ["Te", "6c", 0, 0, 0.1329], ["Te", "6c", 0, 0, 0.2876]], "relaxed_in": "r²SCAN+rVV10", "starting_structure": "a calculated one from the Materials Project", "slab": {"atoms": 14, "thickness_A": 28.3, "surface_cell": {"a": 4.45, "b": 4.44, "gamma": 120.0}}}, "ground_state": {"method": "r²SCAN+rVV10", "program": "dft", "energy_above_hull_meV_per_atom": 0, "magnetic_order": "none"}, "notes_on_the_results": {"notes": ["The final run, on a finer mesh than the relaxation's, leaves forces of up to 0.13 eV/Å, so the moves are rough.", "The values leave out spin–orbit coupling, which takes the crystal's gap from 0.78 to 0.09 eV, and can move both band edges. If it inverts the bands, the real face may have states that cross the gap.", "The remaining notes are on the crystal's structure and ground state.", "Learned potentials relaxed some other structures of this formula and put them higher, and DFT didn't calculate them, so one may still be lower."]}, "run_times": {"this_property": ["The learned potential PET-OMat, first guess at the structure, which DFT may not use (7 atoms): 11 s on 4 vCPUs (AMD EPYC).", "The learned potential PET-OMat, screening and relaxations of candidate slabs (at most 128 atoms, 15 faces): 3.1 min on 16 vCPUs (AMD EPYC).", "r²SCAN+rVV10 relaxation in a fixed cell (7 atoms, 16 k-points, cell with vacuum, 4 steps): 8 s on 4 vCPUs (AMD EPYC 9R45).", "r²SCAN+rVV10 relaxation in a fixed cell (14 atoms, 16 k-points, cell with vacuum, 5 steps): 7 s on 16 vCPUs (AMD EPYC).", "r²SCAN+rVV10 single point, 5 runs: from 7 s (7 atoms, 25 k-points, cell with vacuum) to 26 s (14 atoms, 49 k-points, cell with vacuum) on 4 vCPUs (Intel Xeon), summing to 70 s.", "r²SCAN+rVV10 single point with band energies (14 atoms, 49 k-points, bands at 16 k-points, cell with vacuum): 10 s on 16 vCPUs (Intel Xeon).", "r²SCAN+rVV10 single point with band energies, 2 runs (7 atoms, bands at 1 k-point): 7 s (49 k-points) and 8 s (100 k-points) on 4 vCPUs (Intel Xeon).", "HSE06 single point with band energies (7 atoms, 100 k-points, bands at 4 k-points): 63 s on 16 vCPUs (AMD EPYC).", "HSE06 single point (7 atoms, 16 k-points, cell with vacuum): 20 s on 16 vCPUs (Intel Xeon).", "Together these used 84 vCPU-minutes."]}}